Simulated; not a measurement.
{"formula": "Dy2Cr2C3", "space_group": "C2/m", "property": "Bader charges", "method": {"name": "r²SCAN, with Bader's analysis of the density", "program": "our DFT code", "known_error": "In our tests on ten compounds of lanthanides with 4f in the core, our DFT code's charge on the lanthanide was 0.03 to 0.08 e higher than VASP's, and no other element's differed by more."}, "notes": ["A Bader charge is not an oxidation state: in a salt it's usually smaller, and in an alloy it also counts how the atoms share the space.", "Our own script averages the atoms' charges, and gives any maximum of the density on a bond between two like atoms of a non-metal or metalloid to those atoms.", "Electrons between the atoms, as in an electride, count as an atom's unless the density has a maximum there.", "The remaining notes are on the crystal's structure and ground state.", "Dy is calculated as trivalent, with its 4f electrons held in the core, so their moment and levels are left out. Its PAW file is pslibrary's, regenerated with an added f projector that was set by agreement with VASP.", "r²SCAN can give a metal moments that are too large, or that the real one lacks, and can choose the wrong order."], "values": {"mean_charges_e": {"Dy": 1.62, "Cr": 0.98, "C": -1.73}, "mean_basin_volumes_Å3": {"Dy": 15.7, "Cr": 10.7, "C": 13.7}}, "structure": {"cell": {"a": 10.382, "b": 3.387, "c": 5.54, "beta": 105.72}, "sites": [["Dy", "4i", 0.3944, 0, 0.6828], ["Cr", "4i", 0.1563, 0, 0.8901], ["C", "2a", 0, 0, 0], ["C", "4i", 0.2869, 0, 0.2287]], "relaxed_in": "r²SCAN", "starting_structure": "a calculated one from the Materials Project"}, "ground_state": {"method": "r²SCAN", "program": "our DFT code", "energy_above_hull_meV_per_atom": 0, "magnetic_order_without_4f_moments": "antiferromagnetic"}, "run_times": {"this_property": ["Our DFT code, r²SCAN single point with Bader charges (14 atoms, 486 k-points, spin-polarised): 66 s on 16 vCPUs (AMD EPYC)."]}}